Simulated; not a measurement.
{"formula": "Ni4Ir3", "space_group": "I4/mmm", "property": "surface energy and work function", "of": {"face": "(0 0 1)", "terminations": ["Ni, with Ir at 1.76 Å and Ni at 3.53 Å beneath it as cut", "Ni, with Ir at 1.79 Å and Ir at 3.68 Å beneath it as cut"]}, "method": {"name": "r²SCAN on a slab", "program": "dft", "known_error": "In our r²SCAN tests on four faces of Fe and Ni, work functions were 0.25 to 1.0 eV too low, and Fe's mean surface energy matched measurement; other magnets' are untested."}, "notes": ["The slab was started in the crystal's magnetic order, and no other was tried at the face.", "The surface stress is rough: in our test on one face of a metal, it went from 0.8 to 1.9 N/m with the mesh and the thickness.", "The moments are sizes, for each element's outermost atoms, however deep those lie. Each is within a sphere whose radius is about 0.4 of its atom's shortest bond, so a change in that bond at the face changes the value by that alone.", "The cut breaks 56.8 Ni–Ni (2.49 Å) bonds per nm², for the two new faces together.", "The slab's two sides differ, so its energy and stress are their means, and any pair of numbers is in the order of the terminations.", "The slab is bare and stoichiometric. A learned potential (PET-OMat) chose its cut and starting positions, from which r²SCAN relaxed it, with its middle held. A reconstruction may have been missed, and no other thickness was tried.", "The values leave out spin–orbit coupling.", "The remaining notes are on the crystal's structure and ground state.", "The magnetic orders were compared without spin–orbit coupling, which is strong on Ir, and can change which is lowest.", "r²SCAN can give a metal moments that are too large, or that the real one lacks, and can choose the wrong order."], "caution": "The crystal's structure or ground state is in some doubt; see the notes after the results.", "values": {"mean_surface_energy_J_per_m2": 2.37, "work_function_eV": [4.66, 4.56], "mean_tensile_surface_stress_averaged_over_directions_N_per_m": 0.1, "outer_atoms_move_out_from_slab_middle_A": [{"Ni": -0.1}, {"Ni": -0.09}], "moment_within_spheres_of_topmost_atoms_μB": [{"Ni": 0.8, "Ir": 0.59}, {"Ni": 0.71, "Ir": 0.25}], "their_moment_within_spheres_in_the_crystal_μB": [{"Ni": 0.87, "Ir": 0.71}, {"Ni": 0.8, "Ir": 0.25}]}, "structure": {"cell": {"a": 2.654, "c": 24.546}, "sites": [["Ni", "4e", 0, 0, 0.1386], ["Ni", "4e", 0, 0, 0.4281], ["Ir", "2a", 0, 0, 0], ["Ir", "4e", 0, 0, 0.2887]], "relaxed_in": "r²SCAN", "starting_structure": "a calculated one from the Alexandria database", "slab": {"atoms": 14, "thickness_A": 24.5, "surface_cell": {"a": 2.65, "b": 2.65, "gamma": 90.0}}}, "ground_state": {"method": "r²SCAN", "program": "dft", "energy_above_hull_meV_per_atom": 76, "magnetic_order": "antiferromagnetic", "kind_of_order_is_decided_in_this_method": false}, "notes_on_the_results": {"notes": ["The remaining notes are on the crystal's structure and ground state.", "The magnetic order is undecided, since the lowest states are too close to rank with confidence."]}, "run_times": {"this_property": ["The learned potential PET-OMat, first guess at the structure, which DFT may not use (14 atoms): 7 s on 4 vCPUs (AMD EPYC).", "The learned potential PET-OMat, screening and relaxations of candidate slabs, 4 runs (at most 96 atoms): from 26 s (1 face) to 2.5 min (11 faces) on 16 vCPUs, summing to 4.7 min.", "r²SCAN relaxation in a fixed cell, 5 runs (spin-polarised, cell with vacuum): from 60 s (14 atoms, 196 k-points, 4 steps) to 24 min (70 atoms, 28 k-points, 5 steps) on 16 vCPUs (Intel Xeon), summing to 47 min.", "r²SCAN single point, 8 runs (spin-polarised): from 26 s (14 atoms, 1,323 k-points) to 18 min (70 atoms, 63 k-points, cell with vacuum) on 16 vCPUs (Intel Xeon), summing to 47 min.", "Together these used 26 vCPU-hours.", "These runs were for 5 cuts of its faces together."]}}